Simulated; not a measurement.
{"formula": "Ag3As", "space_group": "I4/mmm", "property": "Bader charges", "method": {"name": "r²SCAN, with Bader's analysis of the density", "program": "our DFT code", "known_error": "In our tests on over 100 crystals, our DFT code's and VASP's mean charges of an element differed by 0.01 e in the median, and by about 0.3 e at most, in perchlorates, where our DFT code's match a calculation with all the electrons."}, "notes": ["A Bader charge is not an oxidation state: in a salt it's usually smaller, and in an alloy it also counts how the atoms share the space.", "Our own script averages the atoms' charges, and gives any maximum of the density on a bond between two like atoms of a non-metal or metalloid to those atoms.", "Electrons between the atoms, as in an electride, count as an atom's unless the density has a maximum there."], "values": {"mean_charges_e": {"Ag": 0.12, "As": -0.35}, "mean_basin_volumes_Å3": {"Ag": 17.1, "As": 20.0}}, "structure": {"cell": {"a": 4.138, "c": 8.323}, "sites": [["Ag", "2a", 0, 0, 0], ["Ag", "4d", 0, 0.5, 0.25], ["As", "2b", 0, 0, 0.5]], "relaxed_in": "r²SCAN", "starting_structure": "a calculated one from the Alexandria database"}, "ground_state": {"method": "r²SCAN", "program": "our DFT code", "energy_above_hull_meV_per_atom": 102, "magnetic_order": "none"}, "notes_on_the_results": {"notes": ["The remaining notes are on the crystal's structure and ground state.", "Another structure of this formula, one built by analogy with a form of Ag₃Sb, in space group Pmmn, lies 16 meV per atom below the crystal."]}, "run_times": {"this_property": ["Our DFT code, r²SCAN single point with Bader charges (4 atoms, 3,200 k-points): 34 s on 4 vCPUs (Intel Xeon)."]}}